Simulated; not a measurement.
{"what": "The passage of one HF molecule from the gas through monolayer 1H-MoS₂ with two S vacancies, one in each face and as close as they can be.", "series": ["Gases through monolayer 1H-MoS₂ with two S vacancies, one in each face and as close as they can be (the gas changes)", "HF through openings in monolayer 1H-MoS₂ (the opening changes)", "HF through sheets with two chalcogen vacancies, one in each face and as close as they can be (the sheet changes)"], "method": "Plane-wave PAW DFT in VASP 6.6.1, with Gaussian smearing of 0.01 eV, and a correction of the energy for the cell's dipole. Structures, and every value that names no other method, are from r²SCAN+rVV10 on Γ alone, at its own lattice constant. Structures, paths and vibrations are on quicker settings (450 eV, coarser grids and softer datasets), and the values under energies are single points at 500 eV. At each minimum and top the next lower total moment was tried too. So was the next higher, if the free guest and the empty sheet have that much, if moments were opposed, or if the gap for turning a spin was under 1.2 eV. Where a low-lying state had two or more unpaired electrons on separate atoms, one start with those opposed was tried as well. The values of HSE06+D3(BJ), rev-vdW-DF2, RPBE+D3(0) are single points at those structures, from r²SCAN+rVV10's lowest spin state and any of another total within 0.4 eV, and not their own minima or saddles. D3 is added by the library dftd3, with no three-body term. Each value under energies includes the change that r²SCAN+rVV10 gave on a shifted 2×2 k-mesh. The periodic cell is neutral, with one guest, and the sheet free-standing, with no substrate or field. Spin is collinear, with no spin–orbit coupling. Energies are static, with no zero-point or thermal terms, except where they say so.", "search": "The learned potential PET-MAD-S 1.6 proposed the structures. It relaxed the gas from 36 random places and turns within the sheet, each at a fixed height and within 2.0 Å of the defect's middle, and from ten above it. From 2 of the lowest of those in which the gas and the sheet stayed whole, it pulled the gas out to both sides, which gave no whole way through. For its well, r²SCAN+rVV10 also relaxed the gas from just over that middle, in two turns. Minima were relaxed in r²SCAN+rVV10 with every atom free and the cell fixed. No way was tried on which the gas comes out in pieces or changes atoms with the sheet, and reactions weren't searched for, so a lower route or minimum may exist.", "lab_check": "This kind missed four of its five marks against measurements, in r²SCAN+rVV10, one of them only for want of two rates. The barriers out of bilayer silica's cage for Ar, Kr and Xe are 1% under, 11% over and 22% over those that we infer from release temperatures on Ru (Zhong et al., Adv. Funct. Mater. 29, 1806583), so their rise from Ar to Xe is 57% too steep. Ten wells on graphene are 19% deeper in all than values scaled from graphite's, and neon's twice as deep. Three wells' heights are within 4%. Of twelve measured limits on rates through perfect sheets, ten are met, and for two we have no rate. We found no measured barrier for a known vacancy, boundary or hole, so those are unchecked.", "known_errors": "The search can miss a lower path or minimum. Eight random cases were searched again, harder and from another seed: seven gave the same within 2 meV, and one a top 16% higher. In cells 1.8 times as large, three cases on graphene and h-BN had tops and wells within 7%. The other functionals are at the main one's lattice constant, so part of their spread is strain. In graphene and h-BN, RPBE gains about 0.8 eV for each Å by which the sheet's bonds lengthen in all, which can be most of a low barrier, and rev-vdW-DF2 a third of that. On the chalcogenides that turns the relaxations' noise into up to 0.01 eV, or all of helium's well. ", "definitions": "Energies count from the free, relaxed gas and the empty sheet, unless they say otherwise. The path runs from above the sheet to below it. A height is that of the gas's centre of mass over the sheet's middle plane, as that lies about the opening. A well is a minimum in which the gas is whole, and none of its atoms lies within 1.2 times their covalent radii's sum of one of the sheet's. A minimum that fails that test counts as bonded, but for a noble gas's. The energy that is simply called the well's is that of the lowest before the path's first hump, or where the faces are alike, of any deeper one after its last, whose mirror image would come first. One within the opening is any between the first and last humps, and can lie outside the sheet. The contacts are the shortest, and the tightest for the atoms' covalent radii, and needn't be whole shells. An element's widening is the mean move, away from the gas and within the sheet's plane, of its atom that is nearest to the gas and any up to 0.3 Å further. A tilt is the angle of the line from its F to its H from the upward normal.", "empty_sheet": {"cell": "Mo27S52", "lattice_constant_A": 3.176, "faces_are_alike": true, "widest_straight_channel_radius_to_the_nuclei_A": 1.73, "cell_moment_muB": 0, "gap_between_the_cells_levels_at_Γ_eV": {"r²SCAN+rVV10": 1.19, "HSE06+D3(BJ)": 1.69}, "about": "It was relaxed from the lowest form that an earlier search, in our DFT code, had found from starts near the plain cut. One whose atoms have hopped to other sites could be lower.", "largest_move_as_the_opening_relaxed_A": 0.19}, "free_gas": {"bonds_A": ["F–H 0.928"], "moment_muB": 0}, "outcome": "There is no barrier to give, as the learned potential found no way on which the gas came through whole and left the sheet's atoms in their places. DFT didn't test that. The search met a minimum in which the gas has broken, 1.53 eV under the free gas in r²SCAN+rVV10, which includes any change in the sheet's own form. The barrier to that wasn't calculated.", "energies": {"well_over_the_free_gas_eV": {"r²SCAN+rVV10": -0.226, "HSE06+D3(BJ)": -0.217, "rev-vdW-DF2": -0.193, "RPBE+D3(0)": -0.227}, "bonded_minimum_over_the_free_gas_eV": {"r²SCAN+rVV10": -1.53, "HSE06+D3(BJ)": -1.58, "rev-vdW-DF2": -1.12, "RPBE+D3(0)": -0.8}}, "agreement": {"well_over_the_free_gas": "The 4 functionals span 0.034 eV (15% of r²SCAN+rVV10's value), and agree on the sign."}, "well": {"height_A": 3.35, "from_the_axis_A": 0.06, "tilt_degrees": 176, "own_bonds_A": ["F–H 0.944"], "closest_contacts_A": ["H to Mo 2.95", "H to Mo 2.95", "H to Mo 2.96"], "bader_charge_e": -0.09, "largest_move_of_a_sheet_atom_A": 0.01, "cell_moment_muB": 0, "gap_between_the_cells_levels_at_Γ_eV": {"r²SCAN+rVV10": 1.16, "HSE06+D3(BJ)": 1.66}}, "bonded_minimum": {"height_A": -1.2, "from_the_axis_A": 0.0, "tilt_degrees": 0, "own_bonds_A": ["F–H 2.243"], "closest_contacts_A": ["F to Mo 2.20", "F to Mo 2.20", "F to Mo 2.20", "H to Mo 2.01", "H to Mo 2.02", "H to Mo 2.03"], "bader_charge_e": -1.11, "largest_move_of_a_sheet_atom_A": 0.15, "cell_moment_muB": {"r²SCAN+rVV10": 2.0, "HSE06+D3(BJ)": 2.0, "rev-vdW-DF2": 2.0, "RPBE+D3(0)": 2.0}, "largest_opposed_moments_in_the_atoms'_spheres_muB": {"HSE06+D3(BJ)": [0.66, -0.11]}, "gap_between_the_cells_levels_at_Γ_eV": {"r²SCAN+rVV10": 0.86, "HSE06+D3(BJ)": 1.53}}, "structures": {"about": "Cartesian positions in Å, from r²SCAN+rVV10, of the guest and then of 24 of the sheet's atoms about its way.", "cell": [[14.29, 8.25, 0.0], [-14.29, 8.25, 0.0], [0.0, 0.0, 17.0]], "empty": ["Mo 3.12 -1.80 0.00", "Mo 1.42 0.82 0.00", "S 3.05 0.02 1.56", "S 3.05 0.02 -1.56", "Mo 4.72 0.92 0.00", "Mo -1.42 0.82 0.00", "Mo -3.15 3.62 0.00", "S -1.54 2.63 1.56", "S -1.54 2.63 -1.56", "Mo 0.00 3.60 0.00", "S 1.54 2.63 1.56", "S 1.54 2.63 -1.56", "Mo 3.15 3.62 0.00", "Mo -1.56 -4.54 0.00", "Mo -3.12 -1.80 0.00", "S -1.51 -2.65 1.56", "S -1.51 -2.65 -1.56", "Mo 1.56 -4.54 0.00", "Mo 0.00 -1.64 0.00", "S 1.51 -2.65 1.56", "S 1.51 -2.65 -1.56", "Mo -4.72 0.92 0.00", "S -3.05 0.02 1.56", "S -3.05 0.02 -1.56"], "well": ["F -0.05 -0.04 3.39", "H 0.00 0.00 2.45", "Mo 3.12 -1.80 0.00", "Mo 1.43 0.82 0.00", "S 3.05 0.02 1.56", "S 3.05 0.02 -1.56", "Mo 4.72 0.92 0.00", "Mo -1.43 0.83 0.00", "Mo -3.15 3.62 0.00", "S -1.54 2.64 1.56", "S -1.54 2.64 -1.56", "Mo 0.00 3.60 0.00", "S 1.54 2.64 1.56", "S 1.54 2.64 -1.56", "Mo 3.15 3.62 0.00", "Mo -1.56 -4.54 0.00", "Mo -3.12 -1.80 0.00", "S -1.51 -2.66 1.55", "S -1.51 -2.65 -1.56", "Mo 1.56 -4.54 0.00", "Mo 0.00 -1.65 0.00", "S 1.51 -2.66 1.56", "S 1.51 -2.65 -1.56", "Mo -4.72 0.92 0.00", "S -3.06 0.02 1.55", "S -3.05 0.02 -1.56"], "bonded_minimum": ["F 0.00 0.00 -1.34", "H -0.01 0.00 0.91", "Mo 3.15 -1.82 -0.01", "Mo 1.54 0.89 -0.05", "S 3.10 0.02 1.54", "S 3.15 0.00 -1.58", "Mo 4.74 0.91 -0.01", "Mo -1.54 0.89 -0.05", "Mo -3.16 3.65 -0.01", "S -1.56 2.67 1.54", "S -1.57 2.73 -1.58", "Mo 0.00 3.63 -0.01", "S 1.57 2.67 1.54", "S 1.57 2.73 -1.58", "Mo 3.16 3.65 -0.01", "Mo -1.58 -4.56 -0.01", "Mo -3.15 -1.82 -0.01", "S -1.53 -2.69 1.54", "S -1.58 -2.73 -1.58", "Mo 1.58 -4.56 -0.01", "Mo 0.00 -1.78 -0.05", "S 1.53 -2.69 1.54", "S 1.57 -2.73 -1.58", "Mo -4.74 0.91 -0.01", "S -3.10 0.02 1.54", "S -3.15 0.00 -1.58"]}, "run_times": ["r²SCAN+rVV10 relaxations of the perfect sheet's unit in VASP, at eight lattice constants (3 atoms): 1,317 s on 8 vCPUs (AMD EPYC).", "r²SCAN+rVV10 relaxation in VASP, with any trials of other spin states, 6 runs (79 to 81 atoms): 935 to 5,125 s each on 32 vCPUs (AMD EPYC, Intel Xeon).", "r²SCAN+rVV10 relaxation in VASP, with any trials of other spin states (2 atoms): 159 s on 8 vCPUs (Intel Xeon).", "a search for resting places and paths, by the learned potential PET-MAD-S 1.6 (81 atoms): 542 s on 8 vCPUs (Intel Xeon).", "single points in VASP, with any trials of other spin states, by r²SCAN+rVV10, rev-vdW-DF2, RPBE+D3(0), 3 runs (79 to 81 atoms): 5,588 to 18,845 s each on 16 vCPUs (AMD EPYC).", "single points in VASP, with any trials of other spin states, by r²SCAN+rVV10, HSE06+D3(BJ), 3 runs (79 to 81 atoms): 3,960 to 15,512 s each on 32 vCPUs (Intel Xeon).", "the guest's vibrations by finite differences, in r²SCAN+rVV10, in VASP (2 atoms): 469 s on 8 vCPUs (AMD EPYC).", "single points in VASP, with any trials of other spin states, by r²SCAN+rVV10, rev-vdW-DF2, RPBE+D3(0) (2 atoms): 498 s on 8 vCPUs (AMD EPYC).", "single points in VASP, with any trials of other spin states, by r²SCAN+rVV10, HSE06+D3(BJ) (2 atoms): 190 s on 8 vCPUs (AMD EPYC).", "single points in VASP, with any trials of other spin states, by r²SCAN+rVV10 (2 atoms): 62 s on 8 vCPUs (AMD EPYC)."]}